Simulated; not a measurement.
{"formula": "YSc3", "space_group": "P-6m2", "property": "electric field gradients and quadrupole couplings", "method": {"name": "r²SCAN", "program": "dft", "known_error": "In our tests on 74 crystals, none a known magnet or with a U, 83 quadrupole couplings lay typically 10% from the measured ones, but small ones can be far off, and in four salts with nearly degenerate d orbitals Fe's Mössbauer splittings were mostly 1.6 to 3 times too large."}, "notes": ["The gradients are for atoms at rest. Vzz is the tensor's principal value of largest size. A coupling is the size of eQVzz/h, for the isotope's tabulated quadrupole moment Q (Stone, IAEA, INDC(NDS)-0833, 2021). A site's number counts its element's sites in the structure's order.", "The gradients are those of the magnetic state, whose order, uneven filling of the orbitals or slight distortion can give a site a gradient or an asymmetry that the structure's symmetry forbids. Where it makes a site's atoms differ, the largest is given. An NQR line leaves out the hyperfine field of that order, which would split it.", "The remaining notes are on the crystal's structure and ground state.", "r²SCAN can give a metal moments that are too large, or that the real one lacks, and can choose the wrong order."], "caution": "Some of these results are doubtful; see the notes after them.", "values": {"sites": {"Y": {"Vzz_1e21_V_per_m2": -2.81, "asymmetry": 0.0}, "Sc1": {"Vzz_1e21_V_per_m2": 0.8, "asymmetry": 0.0, "Vzz_axis": "along c", "isotope": "45Sc", "quadrupole_coupling_size_MHz": 4.24, "highest_NQR_line_MHz": 0.908}, "Sc2": {"Vzz_1e21_V_per_m2": 0.09, "asymmetry": 0.0, "Vzz_axis": "along c", "isotope": "45Sc", "quadrupole_coupling_size_MHz": 0.461, "highest_NQR_line_MHz": 0.099}}}, "structure": {"cell": {"a": 3.383, "c": 10.931}, "sites": [["Y", "1a", 0, 0, 0], ["Sc", "1b", 0, 0, 0.5], ["Sc", "2h", "1/3", "2/3", 0.2602]], "relaxed_in": "r²SCAN", "starting_structure": "a calculated one from the Alexandria database"}, "ground_state": {"method": "r²SCAN", "program": "dft", "energy_above_hull_meV_per_atom": 45, "magnetic_order": "ferromagnetic", "kind_of_order_is_decided_in_this_method": false}, "notes_on_the_results": {"notes": ["At Y, a coarser mesh of k-points may change the gradient by up to a quarter, or by 0.04 × 10²¹ V/m² where it is small.", "The remaining notes are on the crystal's structure and ground state.", "Another structure of this formula, one built by analogy with a form of Lu₃Y, in space group P6_3/mmc, lies 22 meV per atom below the crystal.", "The magnetic order is undecided, since the lowest states are too close to rank with confidence."]}, "run_times": {"this_property": ["r²SCAN single point with electric field gradients, 2 runs (4 atoms, spin-polarised): 72 s (4,608 k-points) and 74 s (11,979 k-points) on 16 vCPUs (Intel Xeon)."]}}